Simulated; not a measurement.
{"formula": "Li5SbS4", "space_group": "Immm", "property": "orbital make-up of the electronic states", "method": {"name": "r²SCAN, with Löwdin's projections of the states", "program": "our DFT code", "known_error": "In our tests on 61 crystals, our DFT code and VASP agreed within 0.05 eV on a centre and 1 point on a share nine times in ten, but another choice of orbitals often changes a share by 10 to 60% of itself, and typically moves a centre by 0.1 eV, or by 0.3 for an early metal's d and 0.7 for a metal's p."}, "notes": ["Our DFT code projects the states on free atoms' orbitals, made orthogonal by Löwdin's method, and our own script averages over energy, so counts and shares are approximate.", "A shell's centre is the mean energy of the middle 80% of its filled states, over all its element's atoms, and its marks are the means around their 10% and 90% points. Its count includes its share of the bonds, so a formally empty shell has one too.", "Energies are from the valence-band top, and states are counted down to −17 eV. A shell may have gaps between its marks, so its centre is a mean and needn't be a level. Weight in a distant band can pull a mark far out, and the centre too.", "The shares of the highest filled and the lowest empty state are means over any states that are degenerate with them. Those within 0.3 eV can differ, since a flatter band nearby can outweigh that state.", "The rest of the states lies in shells that aren't named, such as most elements' outer s, or in no orbital, as between the atoms. Most metals' empty p shells aren't projected on, so their neighbours' counts and shares take in part of that weight.", "These states are calculated without spin–orbit coupling, which would split Sb 5p.", "The remaining notes are on the crystal's structure and ground state.", "The gap in r²SCAN is typically 20 to 30% too narrow, by our tests."], "structure": {"cell": {"a": 3.896, "b": 7.14, "c": 13.35}, "sites": [["Li", "2a", 0, 0, 0], ["Li", "8l", 0, 0.2095, 0.3216], ["Sb", "2d", 0.5, 0, 0.5], ["S", "4h", 0, 0.2686, 0.5], ["S", "4j", 0.5, 0, 0.2886]], "relaxed_in": "r²SCAN", "starting_structure": "a calculated one from the Alexandria database"}, "values": {"filled_shells": {"Sb 5s": {"electrons_per_atom": 1.9, "centre_eV": -8.03, "lower_mark_eV": -13.2, "upper_mark_eV": -0.7}, "Sb 5p": {"electrons_per_atom": 2.3, "centre_eV": null, "lower_mark_eV": null, "upper_mark_eV": -3.1}, "S 3p": {"electrons_per_atom": 5.1, "centre_eV": -2.75, "lower_mark_eV": -4.6, "upper_mark_eV": -1.5}}, "shares_within_0.3_eV_of_the_valence_band_top_percent": {"S 3p": 74, "Sb 5s": 20, "Sb 5p": 2, "the rest": 5}, "shares_within_0.3_eV_of_the_conduction_band_bottom_percent": {"Sb 5p": 51, "S 3p": 16, "the rest": 32}, "shares_of_the_highest_filled_state_percent": {"S 3p": 76, "Sb 5s": 20, "Sb 5p": 1, "the rest": 3}, "shares_of_the_lowest_empty_state_percent": {"Sb 5p": 52, "S 3p": 10, "the rest": 38}}, "ground_state": {"method": "r²SCAN", "program": "our DFT code", "energy_above_hull_meV_per_atom": 78, "magnetic_order": "none"}, "notes_on_the_results": {"notes": ["Part of Sb 5p lies far down, among the s bands, which pull its lower mark down to −12.6 eV, and can pull its centre too, which comes out at −5.17 eV, so neither is given as a value.", "The remaining notes are on the crystal's structure and ground state.", "Another structure of this formula, one from the Materials Project in space group Cmc2_1, lies 21 meV per atom below the crystal."]}, "run_times": {"this_property": ["Our DFT code, r²SCAN single point with density of states (10 atoms, 7×7×7 k-mesh, 15×15×15 k-mesh for the density of states): 20 s on 16 vCPUs (Intel Xeon)."]}}